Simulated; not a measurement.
{"formula": "BaMnS3", "space_group": "C2/c", "property": "Bader charges", "method": {"name": "r²SCAN, with Bader's analysis of the density", "program": "our DFT code", "known_error": "In our tests on over 100 crystals, our DFT code's and VASP's mean charges of an element differed by 0.01 e in the median, and by about 0.3 e at most, in perchlorates, where our DFT code's match a calculation with all the electrons."}, "notes": ["A Bader charge is not an oxidation state: in a salt it's usually smaller, and in an alloy it also counts how the atoms share the space.", "Our own script averages the atoms' charges, and gives any maximum of the density on a bond between two like atoms of a non-metal or metalloid to those atoms.", "The remaining notes are on the crystal's structure and ground state.", "r²SCAN can choose the wrong magnetic order, or give one to a crystal that really has none."], "caution": "The crystal's structure or ground state is in some doubt; see the notes after the results.", "structure": {"cell": {"a": 6.718, "b": 11.58, "c": 5.799, "beta": 95.71}, "sites": [["Ba", "4e", 0, 0.3317, 0.25], ["Mn", "4a", 0, 0, 0], ["S", "4e", 0, 0.8402, 0.25], ["S", "8f", 0.2393, 0.0787, 0.2778]], "relaxed_in": "r²SCAN", "starting_structure": "a calculated one from the Open Quantum Materials Database"}, "values": {"mean_charges_e": {"Ba": 1.55, "Mn": 1.34, "S": -0.96}, "mean_basin_volumes_Å3": {"Ba": 26.2, "Mn": 8.9, "S": 25.7}}, "ground_state": {"method": "r²SCAN", "program": "our DFT code", "energy_above_hull_meV_per_atom": 0, "magnetic_order": "antiferromagnetic"}, "notes_on_the_results": {"notes": ["The remaining notes are on the crystal's structure and ground state.", "Without a U, the gap in r²SCAN of a compound with moments on an open d shell can be several times too narrow."]}, "run_times": {"this_property": ["Our DFT code, r²SCAN single point with Bader charges (20 atoms, 84 k-points, spin-polarised): 28 s on 16 vCPUs (AMD EPYC)."]}}